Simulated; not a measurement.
{"formula": "Na2BaInF8", "space_group": "P2/m", "property": "relaxed structure and formation energy", "method": {"name": "r²SCAN", "program": "dft", "known_error": "On oxides and halides in our tests, it missed measured formation enthalpies by 0.07 eV per atom and volumes by 1% on average. Its competing phases and elements may have used any of our builds. Put on one zero, their energies agreed within 0.13 meV per atom in nine of ten, but about one magnetic run in fifty ended in another state."}, "notes": ["The hull is built from a list of measured and predicted phases of these elements, in the same method. Most of those were relaxed by a learned potential and then loosely by DFT, which in a few left the potential's cell as it was.", "A label such as F1 counts that element's sites, in the structure's order.", "The formation energy is relative to bcc Na, bcc Ba, tetragonal In and F₂ molecules.", "Our list of phases has no other structure of this formula, so none was compared.", "Its gap is called direct or indirect in the zone of the magnetic cell, which is twice as large as the crystal's primitive cell and folds its bands.", "Where the moments lie on non-metals, the gap in r²SCAN can be far narrower than a hybrid functional's.", "r²SCAN can choose the wrong magnetic order, or give one to a crystal that really has none."], "values": {"formation_energy_eV_per_atom": -2.93, "energy_above_hull_meV_per_atom": 86, "cohesive_energy_eV_per_atom": 4.06, "band_gap_eV": 0.82, "gap_is_direct": false, "least_direct_gap_eV": 0.91, "density_g_per_cm3": 3.88, "volume_Å3_per_atom": 16.06, "magnetic_order": "antiferromagnetic", "kind_of_order_is_decided_in_this_method": true, "net_moment_μB_per_formula_unit": 0.0, "dimensions_of_bonding": 3, "is_polar": false, "nearest_neighbours_Å": {"F–F": 1.96, "In–F": 2.04, "Na–F": 2.21, "Ba–F": 2.57}, "neighbours": {"Na": "6 F (2 at 2.21, 2 at 2.22 and 2 at 2.45 Å)", "Ba": "8 F (4 at 2.57, 2 at 2.76 and 2 at 3.18 Å)", "In": "6 F (2 at 2.04 and 4 at 2.12 Å) [InF₆ octahedron, angles 80 to 100°]", "F1": "1 F at 1.96 Å, 2 Na at 2.45 Å and 2 Ba at 2.76 and 3.18 Å", "F2": "1 In at 2.04 Å and 2 Na at 2.21 Å", "F3": "1 In at 2.12 Å, 1 Na at 2.22 Å and 1 Ba at 2.57 Å"}, "shortest_distances_of_other_pairs_Å": {"Na–Na": 3.11, "Ba–In": 3.8, "Na–In": 3.87}, "lowest_mixture_of_other_formulas": [{"formula": "Ba3In2F12", "space_group": "P4/mbm", "share_of_atoms": 0.472, "formation_energy_eV_per_atom": -3.603, "structure_is_from": "the Materials Project"}, {"formula": "Na3InF6", "space_group": "P2_1/c", "share_of_atoms": 0.278, "formation_energy_eV_per_atom": -2.945, "structure_is_from": "the Materials Project"}, {"formula": "NaF", "space_group": "Fm-3m", "share_of_atoms": 0.167, "formation_energy_eV_per_atom": -2.951, "structure_is_from": "the Materials Project"}, {"formula": "F2", "space_group": "C2/c", "share_of_atoms": 0.083, "formation_energy_eV_per_atom": -0.048, "structure_is_from": "the Materials Project"}], "energy_above_that_mixture_meV_per_atom": 86}, "structure": {"cell": {"a": 4.989, "b": 7.604, "c": 5.08, "beta": 90.42}, "sites": [["Na", "2i", 0, 0.2955, 0], ["Ba", "1g", 0.5, 0, 0.5], ["In", "1h", 0.5, 0.5, 0.5], ["F", "2m", 0.0526, 0, 0.8149], ["F", "2n", 0.1799, 0.5, 0.7483], ["F", "4o", 0.3432, 0.2864, 0.2807]], "relaxed_in": "r²SCAN", "before_relaxation": {"source": "a calculated one from the Alexandria database", "space_group": "P2/m", "cell": {"a": 4.837, "b": 7.751, "c": 5.25, "beta": 91.26}, "sites": [["Na", "2i", 0, 0.2778, 0], ["Ba", "1g", 0.5, 0, 0.5], ["In", "1h", 0.5, 0.5, 0.5], ["F", "2m", 0.0302, 0, 0.7701], ["F", "2n", 0.1377, 0.5, 0.7226], ["F", "4o", 0.3764, 0.2929, 0.262]]}}, "notes_on_the_results": {"notes": ["DFT reaches this structure both by itself and after a learned potential has taken the relaxation's first steps. No distortion of lower symmetry was looked for, except any that an order of spins or orbitals brings, so the crystal may be unstable against one.", "Through its 6 F, Na shares edges with 2 Na and 2 Ba, and corners with 2 Ba and 4 In. Through its 8 F, Ba shares edges with 4 Na, 2 Ba and 2 In, and corners with 4 Na. Through its 6 F, In shares edges with 2 Ba, and corners with 8 Na."]}, "run_times": {"relaxation_and_ground_state": ["The learned potential PET-MAD, first guess at the structure, which DFT may not use (12 atoms): 16 s on 4 vCPUs (AMD EPYC).", "r²SCAN single point, 7 runs (12 atoms): from 13 s (96 k-points, light settings) to 23 s (96 k-points, spin-polarised, light settings) on 4 vCPUs (Intel Xeon), summing to 2.2 min.", "r²SCAN single point, 16 runs (spin-polarised): from 6 s (24 atoms, 48 k-points, light settings) to 46 s (24 atoms, 96 k-points) on 16 vCPUs, summing to 3.9 min.", "r²SCAN relaxation, 3 runs (12 atoms, spin-polarised): from 9 s (96 k-points, 2 steps) to 86 s (216 k-points, 21 steps) on 16 vCPUs (Intel Xeon), summing to 2.1 min.", "r²SCAN single point (12 atoms, 96 k-points, spin-polarised, light settings): 1.9 min on 4 vCPUs (Intel Xeon).", "r²SCAN single point with band energies, 2 runs (24 atoms, 96 k-points, spin-polarised): 15 s (bands at 53 k-points) and 87 s (bands at 120 k-points) on 16 vCPUs.", "Together these used 2.3 vCPU-hours."]}}